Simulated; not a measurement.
{"formula": "Mg3Nb2O8", "space_group": "C2/m", "property": "band gap", "method": {"name": "HSE06, without phonons or spin–orbit coupling, but for the values that name the coupling", "program": "dft"}, "notes": ["HSE06's band edges were sought on its k-mesh, at points where the ground state's bands lie at or near their edges, and where its own levels pointed to a narrower gap. So a place that symmetry doesn't fix is usually taken from those bands, and is only rough.", "Coordinates of k are in the reciprocal axes of the conventional cell."], "structure": {"cell": {"a": 10.475, "b": 6.077, "c": 5.173, "beta": 111.57}, "sites": [["Mg", "2a", 0, 0, 0], ["Mg", "4h", 0, 0.2569, 0.5], ["Nb", "4i", 0.3113, 0, 0.8488], ["O", "4i", 0.1157, 0, 0.7447], ["O", "4i", 0.3834, 0, 0.2315], ["O", "8j", 0.1182, 0.2521, 0.2545]], "relaxed_in": "r²SCAN", "starting_structure": "a calculated one from the Alexandria database"}, "values": {"band_gap_eV": 5.93, "gap_type": "indirect", "valence_top_at": "near k = (0, 0.24, 0)", "conduction_bottom_at": "zone-boundary point k = (0, 0, 0.5)", "least_direct_gap_eV": 6.08, "least_direct_gap_at": "near k = (0, 0.17, 0)", "band_gap_with_spin_orbit_eV": 5.93}, "ground_state": {"method": "r²SCAN", "program": "dft", "energy_above_hull_meV_per_atom": 47, "band_gap_eV": 4.82, "magnetic_order": "none"}, "notes_on_the_results": {"notes": ["Spin–orbit coupling doesn't change the gap in r²SCAN on this structure, and so is taken not to change HSE06's."], "on_the_method": {"known_error": "In our tests on 35 oxides of early transition metals to which it gave over 4 eV, HSE06's gap was always wider than the measured one, mostly an edge of absorption, by 1.0 eV on average."}}, "run_times": {"this_property": ["HSE06 single point with band energies (13 atoms, 36 k-points, bands at 8 k-points): 11 s on 16 vCPUs (AMD EPYC).", "r²SCAN+SOC single point with band energies (13 atoms, 64 k-points, with a search for the band edges over many further k-points): 9 s on 16 vCPUs (AMD EPYC).", "Together these used 5.3 vCPU-minutes.", "Of these, the runs added for a study of the band edges with spin–orbit coupling (methods run: r²SCAN+SOC) used 2.4 vCPU-minutes.", "A calculation may also rest on runs that weren't added for it."]}}